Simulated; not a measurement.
{"step": "H2* → 2 H*", "covered_by": "CH3*, 10 in the cell, or 8.6 a nm²", "face": "Al₃Sc(111)", "about": "Part of a network of reactions for the thermal atomic layer deposition of Al3Sc on itself. The slab was cut from the crystal at rev-vdW-DF2's lattice (a = 4.094 Å), and is 7.3 Å thick, with its lowest 50% of atoms held and Al and Sc outermost. In rev-vdW-DF2 it had the lowest surface energy of 9 endings of 5 low-index faces that aren't polar, each in its smallest cell, at chemical potentials midway between those of the film's equilibria with its two neighbouring solids. In rev-vdW-DF2's tests of this slab with Cl, CO and an adatom, a finer k-mesh than the energies' moved an energy of adsorption by up to 0.03 eV (2.3%), a wider cell (where the site was the same) by 0.04 eV (2.8%), and more held layers by 0.11 eV (7.6%), where the percentages are of those energies' mean size.", "method": "Plane-wave PAW DFT in our DFT code. rev-vdW-DF2 made the structures and vibrations, from starts that learned potentials proposed, and r²SCAN+rVV10, optB88-vdW and RPBE are single points on those structures. optB88-vdW is close kin to rev-vdW-DF2, so their agreement shows little. RPBE has no dispersion, so it binds large fragments too weakly, to the slab and to each other. A star marks what is adsorbed. Energies are electronic, with no zero-point energy unless they say so. PET-MAD ran with D3 dispersion. The slab is Al48Sc16, with its lowest 32 atoms held, in a cell of 1.16 nm² by 25 Å, with a dipole correction. Its k-mesh is 2×2 shifted for structures and 3×3 shifted for energies, which are extrapolated from a Gaussian smearing of 0.2 eV. Each energy had a search for lower electronic states. rev-vdW-DF2's also tested for a magnet, and the other methods have spin only where it found one. In a bond or a structure the slab's atoms are marked (s) and the layer's (l), and z is from the slab's highest atom under the layer alone. Atoms count as bonded within 1.22 times the sum of their covalent radii plus 0.1 Å, and hollows of different stacking aren't told apart. Wavenumbers are with the slab held still, so by the reduced mass the stretch of a bond to one of its atoms is too low, by up to about half where that atom is much the lighter. The layer is held still too, so the stretch of a heavy atom's bond to one of its light atoms can be several times too low. The layer's copies are spectators, and whatever the equation names is added to them. Every structure has that same count, which stay whole on the slab but are arranged anew, and its energy is taken against the layer alone, as its own search arranged it, which needn't be the lowest way. What is added can squeeze the spectators into the rest of a small cell, which can cost more than on a wide face at this coverage. Only a metal atom that is added, bare or in a complex, may bond to spectators, and not if one of its ligands is their like. Any other bond to one counts as another species, and so as another step. Whether such a layer would form, or last at a process's temperature, isn't tested here. Each reactant and product is at its lowest found, in a cell of its own with the whole layer. But H2* was sought by landing the free molecule, so a lower form may lie behind a barrier. A path may pass through such a form, and the values still count from the given one.", "the_layer_alone_in_rev-vdW-DF2": {"copies_by_their_bonds": {"C to 1 Al and 1 Sc": 10}}, "search": "The learned potential PET-MAD began 18 scans and 40 guesses with the bonds half made, tried tops in 160 further arrangements of the spectators, and refined the lowest. DFT tried 3 of its lowest paths, and a lower one may exist. Moves between sites, of the spectators too, are taken to be faster than the step.", "known_errors": ["Against 15 barriers of small molecules on Ru, Rh, Ir and NiAl, derived from measurements (three are those of functionals that match molecular beams, one of them RPBE), the mean absolute error was 0.41 eV (46% of the mean size) in rev-vdW-DF2, 0.50 (55%) in r²SCAN+rVV10, 0.35 (39%) in optB88-vdW and 0.16 (18%) in RPBE. On average rev-vdW-DF2 put the 7 from the gas 0.56 eV (77%) too low, the 5 splittings on the surface 0.29 eV (31%) too low and the 3 recombinations 0.28 eV (22%) too high. In rev-vdW-DF2, 29 differences between them of over 0.2 eV (0.87 on average) were 58% off, and 86% had the right sign. So rev-vdW-DF2 missed our pass mark (0.2 eV and 25%, with differences under 50% off and 85% right in sign). RPBE met it. Trends between faces are barely tested. No measured case had a halogen, a precursor or a large ligand, or was on Mo or a silicide.", "That check is of clean faces. Among spectators only two values were checked, water's binding among O on Ru and CO's barrier to burning among O on Rh (with 0.44 of a layer, against the measured 0.5), and the mean absolute error was 0.18 eV (20% of the mean size) in rev-vdW-DF2, 0.33 (37%) in r²SCAN+rVV10, 0.18 (21%) in optB88-vdW and 0.27 (30%) in RPBE. These are too few for a pass.", "A lower arrangement may exist. A fragment that is no step's reactant has seldom had such a start.", "Of 161 random states and tops on covered faces, a search twice as long from another seed found one lower by over 0.1 eV for 29 (18%), by 1.12 eV at most, and only a higher one for 25. It found one for 1 of the 2 that had none.", "In 14 random cases with no spin in the narrower cells, VASP's r²SCAN+rVV10 gave the saddles' heights over their two ends within 0.008 eV of this program's on average (1.0% of their mean size), and 0.04 eV at worst."], "outcome": "The top is a saddle that was converged on DFT's forces, with a negative curvature along its mode. DFT relaxations from its two sides gave the structures before and after it. Those could stop at 0.05 eV/Å, so either may be a shelf and no true minimum.", "top_above_the_reactants_eV": {"covered": {"rev-vdW-DF2": 0.61, "r²SCAN+rVV10": 0.57, "optB88-vdW": 0.64, "RPBE": 0.78, "range": "0.21 eV, 32% of their mean size (0.07 eV without RPBE)"}, "clean": {"rev-vdW-DF2": 0.46, "r²SCAN+rVV10": 0.43, "optB88-vdW": 0.5, "RPBE": 0.52}}, "top_above_the_free_molecule_eV": {"covered": {"rev-vdW-DF2": 0.54, "r²SCAN+rVV10": 0.51, "optB88-vdW": 0.55, "RPBE": 0.8, "range": "0.29 eV, 48% of their mean size (0.04 eV without RPBE)", "signs": "agree"}, "clean": {"rev-vdW-DF2": 0.19, "r²SCAN+rVV10": 0.13, "optB88-vdW": 0.23, "RPBE": 0.43}}, "top_above_the_products_eV": {"covered": {"rev-vdW-DF2": 1.14, "r²SCAN+rVV10": 1.12, "optB88-vdW": 1.29, "RPBE": 1.37, "range": "0.25 eV, 20% of their mean size (0.17 eV without RPBE)"}, "clean": {"rev-vdW-DF2": 1.05, "r²SCAN+rVV10": 1.14, "optB88-vdW": 1.1, "RPBE": 1.03}}, "reaction_energy_eV": {"covered": {"rev-vdW-DF2": -0.53, "r²SCAN+rVV10": -0.54, "optB88-vdW": -0.65, "RPBE": -0.59, "range": "0.12 eV, 21% of their mean size (0.12 eV without RPBE)", "signs": "agree"}, "clean": {"rev-vdW-DF2": -0.59, "r²SCAN+rVV10": -0.71, "optB88-vdW": -0.6, "RPBE": -0.52}}, "rise_of_the_top_from_the_clean_face_eV": {"rev-vdW-DF2": 0.36, "r²SCAN+rVV10": 0.38, "optB88-vdW": 0.32, "RPBE": 0.37, "range": "0.06 eV, 17% of their mean size (0.06 eV without RPBE)", "signs": "agree"}, "rates": {"about": "By transition-state theory, at kT/h over the highest in free energy of the top and the two sides, with no tunnelling, diffusion or count of equivalent paths. Where two fragments meet, a constant is per site, and is to be multiplied by both coverages. The adsorbate's atoms vibrate harmonically on a rigid slab, with imaginary modes and those under 50 cm⁻¹ raised to that, which understates the entropy of what is loosely bound. They leave out the layer's own vibrations and the entropy of its arrangements.", "°C": [200, 300, 400], "forward": {"rev-vdW-DF2_zero_point_change_to_the_top_eV": -0.01, "rev-vdW-DF2_prefactor_over_the_top_at_300_°C_per_s": "1.6e+10", "log10_rate_constant_per_s": {"rev-vdW-DF2": [4.0, 5.0, 5.7], "r²SCAN+rVV10": [4.4, 5.3, 5.9], "optB88-vdW": [3.7, 4.7, 5.4], "RPBE": [2.2, 3.5, 4.4], "range": [2.2, 1.8, 1.5], "range_without_RPBE": [0.7, 0.6, 0.5]}}, "backward": {"rev-vdW-DF2_zero_point_change_to_the_top_eV": -0.08, "rev-vdW-DF2_prefactor_over_the_top_at_300_°C_per_s": "1.3e+13", "log10_rate_constant_per_s": {"rev-vdW-DF2": [1.8, 3.8, 5.3], "r²SCAN+rVV10": [2.0, 4.0, 5.4], "optB88-vdW": [0.2, 2.5, 4.2], "RPBE": [-0.6, 1.8, 3.6], "range": [2.6, 2.2, 1.8], "range_without_RPBE": [1.8, 1.5, 1.2]}}, "from_the_gas": {"about": "Of an ideal gas that is trapped at every collision, and then either leaves or takes this step, on 15 sites a nm². It assumes a free way to where the path begins, which may be a ready hole in the layer, so the real chance may be orders of magnitude lower.", "collisions_per_site_and_s_at_10_Pa": [57000.0, 52000.0, 48000.0], "log10_chance_per_collision_if_the_way_in_is_free": {"rev-vdW-DF2": [-7.4, -6.4, -5.7], "r²SCAN+rVV10": [-7.1, -6.2, -5.5], "optB88-vdW": [-7.5, -6.5, -5.8], "RPBE": [-10.2, -8.7, -7.7], "range": [3.1, 2.5, 2.2], "range_without_RPBE": [0.4, 0.3, 0.3]}}}, "in_rev-vdW-DF2": {"apart": {"H2*": "it lies clear of the slab", "H*": "H to 1 Al and 1 Sc"}, "along_the_path": {"before": {"eV_against_the_top_on_the_structures_mesh": -0.2, "parting_H1–H2_Å": 0.81, "bonded": "H to 1 Sc (×2)"}, "top": {"eV_against_the_top_on_the_structures_mesh": 0.0, "parting_H1–H2_Å": 1.13, "bonded": "H to 1 Sc (×2)"}, "after": {"eV_against_the_top_on_the_structures_mesh": -0.94, "parting_H1–H2_Å": 2.91, "bonded": "H to 1 Al and 1 Sc (×2)"}}, "at_the_top": {"bonds_to_the_slab_Å": {"H1–Sc(s)": [1.9], "H2–Sc(s)": [1.94]}, "bader_charge_e": -0.74, "bader_charges_e": {"H1": -0.35, "H2": -0.4}, "work_function_eV": {"the_layer_alone": 3.47, "with_it": 3.55}, "wavenumbers_cm-1": "1062i 370 699 724 1274 1505", "to_the_nearest_spectators_Å": ["H1–H(l) 1.92", "H1–H(l) 2.11", "H2–H(l) 2.69"], "structure_Å": "H1 0.00 0.00 1.32; H2 1.02 0.46 1.15; Sc(s) 0.71 -0.90 -0.20; H(l) 0.82 -1.65 1.87; H(l) -0.15 1.85 2.33; H(l) 1.50 2.89 2.20"}}, "notes": ["H2* is bound differently on the clean face (H to 1 Sc (×2)), so the two faces' values are of unlike states."], "run_times": ["a search for a fragment's layers with the learned potential PET-MAD (128 atoms): 4,426 s on 16 vCPUs (AMD EPYC).", "anneals by molecular dynamics, and relaxations with a learned potential, and not DFT (104 atoms): 67 s on one shared H100.", "relaxations with a learned potential, and not DFT (104 atoms): 1 s on one shared H100.", "rev-vdW-DF2 relaxation of a slab in our DFT code, 4 runs (104 atoms): 49 to 64 s each on 16 vCPUs (AMD EPYC).", "rev-vdW-DF2 single point on a slab in our DFT code, with a search for lower electronic states, 3 runs (104 to 106 atoms): 62 to 230 s each on 16 vCPUs (AMD EPYC, Intel Xeon).", "a search for a fragment's poses with the learned potential PET-MAD (66 atoms): 168 s on 16 vCPUs (AMD EPYC).", "a search for a step's saddles with the learned potential PET-MAD, 2 runs (66 to 106 atoms): 985 to 2,870 s each on 16 vCPUs (AMD EPYC).", "a search for a fragment's poses among spectators with the learned potential PET-MAD (106 atoms): 353 s on 16 vCPUs (AMD EPYC).", "rev-vdW-DF2 search for a saddle and its ends in our DFT code, with the learned potential PET-MAD choosing the steps (106 atoms): 887 s on 16 vCPUs (Intel Xeon).", "r²SCAN+rVV10 single point on a slab in our DFT code, with a search for lower electronic states, 2 runs (104 to 106 atoms): 99 to 171 s each on 16 vCPUs (AMD EPYC, Intel Xeon).", "optB88-vdW single point on a slab in our DFT code, with a search for lower electronic states, 2 runs (104 to 106 atoms): 35 to 37 s each on 16 vCPUs (AMD EPYC).", "RPBE single point on a slab in our DFT code, with a search for lower electronic states, 2 runs (104 to 106 atoms): 24 to 38 s each on 16 vCPUs (AMD EPYC).", "rev-vdW-DF2 force constants of an adsorbate by finite differences in our DFT code (106 atoms): 421 s on 16 vCPUs (Intel Xeon)."]}